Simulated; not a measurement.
{"formula": "Cs2NpSe3", "space_group": "C2/m", "property": "band gap", "method": {"name": "HSE06, without phonons or spin–orbit coupling", "program": "dft", "known_error": "We have no test on such magnets, and in our tests on four magnetic dioxides of actinides HSE06 missed the measured gap by 0.3 eV on average."}, "notes": ["Whether the gap is direct is judged in the zone of the magnetic cell, which is twice as large as the crystal's primitive cell and folds its bands.", "Spin–orbit coupling, which is left out, splits a partly filled f shell, and may change this gap markedly.", "The remaining notes are on the crystal's structure and ground state.", "A partly filled 5f shell has several states in r²SCAN, and a calculation can end in one that is up to 0.1 eV per atom above the lowest, with another gap and another ranking of the magnetic orders.", "The ground state's moments on neptunium are the spins alone, without the orbital moments that spin–orbit coupling brings. The real moments on neptunium, and their order, may be quite different, or they may vanish.", "r²SCAN puts the filled 5f levels of neptunium too high and the empty ones too low, so the real gap may be much wider than r²SCAN's.", "r²SCAN+rVV10 can choose the wrong magnetic order, or give one to a crystal that really has none."], "caution": "The crystal's structure or ground state is in some doubt; see the notes after the results.", "values": {"band_gap_eV": 2.05, "gap_type": "indirect, but nearly direct", "least_direct_gap_eV": 2.07, "band_gap_with_spin_orbit_eV": null}, "structure": {"cell": {"a": 7.776, "b": 13.391, "c": 8.697, "beta": 107.53}, "sites": [["Cs", "2a", 0, 0, 0], ["Cs", "2d", 0, 0.5, 0.5], ["Cs", "4g", 0, 0.3538, 0], ["Np", "4h", 0, 0.1682, 0.5], ["Se", "4i", 0.1719, 0, 0.6871], ["Se", "8j", 0.2347, 0.1975, 0.3037]], "relaxed_in": "r²SCAN+rVV10", "starting_structure": "a guess, made by putting other elements into another crystal's structure, and relaxing or resizing it with learned potentials"}, "ground_state": {"method": "r²SCAN+rVV10", "program": "dft", "energy_above_hull_meV_per_atom": 0, "band_gap_eV": 1.08, "band_gap_with_spin_orbit_eV": 0.95, "magnetic_order": "antiferromagnetic"}, "notes_on_the_results": {"notes": ["HSE06 with spin–orbit coupling isn't set up here for magnets. The change that the coupling makes in r²SCAN+rVV10 would leave a gap of 1.92 eV, but what it does to this partly filled shell there needn't hold in HSE06.", "The remaining notes are on the crystal's structure and ground state.", "The ground state's band edges weren't searched for again with spin–orbit coupling, so its gap with that may be too wide."]}, "run_times": {"this_property": ["HSE06 single point with band energies, with its SCF unconverged, 2 runs (24 atoms, 8 k-points, bands at 5 k-points, spin-polarised): 5.2 to 5.5 min each on 32 vCPUs (Intel Xeon).", "PBEsol+U single point, 2 runs (24 atoms, 4 k-points, spin-polarised): 71 s to 7.4 min each on 4 vCPUs (Intel Xeon).", "PBEsol+U search for the lowest filling of the orbitals (24 atoms, 4 k-points, spin-polarised, light settings): 17 min on 4 vCPUs (Intel Xeon).", "HSE06 single point with band energies (24 atoms, 8 k-points, bands at 5 k-points, spin-polarised): 30 min on 32 vCPUs (Intel Xeon).", "Together these used 23 vCPU-hours."]}}